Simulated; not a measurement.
{"formula": "Sc2ZrNi3", "space_group": "Cmmm", "property": "Bader charges", "method": {"name": "r²SCAN, with Bader's analysis of the density", "program": "our DFT code", "known_error": "In our tests on over 100 crystals, our DFT code's and VASP's mean charges of an element differed by 0.01 e in the median, and by about 0.3 e at most, in perchlorates, where our DFT code's match a calculation with all the electrons."}, "notes": ["Sites are numbered by element in the order of the structure's list, and are given only where an element's atoms differ by 0.05 e or more.", "A Bader charge is not an oxidation state: in a salt it's usually smaller, and in an alloy it also counts how the atoms share the space.", "Our own script averages the atoms' charges, and gives any maximum of the density on a bond between two like atoms of a non-metal or metalloid to those atoms.", "Electrons between the atoms, as in an electride, count as an atom's unless the density has a maximum there."], "values": {"mean_charges_e": {"Sc": 1.5, "Zr": 1.41, "Ni": -1.47}, "charges_of_unlike_sites_e": {"Ni1": -1.37, "Ni2": -1.52}, "mean_basin_volumes_Å3": {"Sc": 11.0, "Zr": 14.1, "Ni": 19.8}}, "structure": {"cell": {"a": 4.469, "b": 13.537, "c": 3.159}, "sites": [["Sc", "4i", 0, 0.3301, 0], ["Zr", "2a", 0, 0, 0], ["Ni", "2c", 0.5, 0, 0.5], ["Ni", "4j", 0, 0.1581, 0.5]], "relaxed_in": "r²SCAN", "starting_structure": "a calculated one from the Alexandria database"}, "ground_state": {"method": "r²SCAN", "program": "our DFT code", "energy_above_hull_meV_per_atom": 37, "magnetic_order": "none"}, "run_times": {"this_property": ["Our DFT code, r²SCAN single point with Bader charges (6 atoms, 936 k-points): 24 s on 4 vCPUs (AMD EPYC)."]}}